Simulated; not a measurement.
{"formula": "Pt6CuAl", "space_group": "P4/mmm", "property": "orbital make-up of the electronic states", "method": {"name": "r²SCAN, with Löwdin's projections of the states", "program": "our DFT code", "known_error": "In our tests on 61 crystals, our DFT code and VASP agreed within 0.05 eV on a centre and 1 point on a share nine times in ten, but another choice of orbitals often changes a share by 10 to 60% of itself, and typically moves a centre by 0.1 eV, or by 0.3 for an early metal's d and 0.7 for a metal's p."}, "notes": ["Our DFT code projects the states on free atoms' orbitals, made orthogonal by Löwdin's method, and our own script averages over energy, so counts and shares are approximate.", "A shell's centre is the mean energy of the middle 80% of its filled states, over all its element's atoms, and its marks are the means around their 10% and 90% points. Its count includes its share of the bonds, so a formally empty shell has one too.", "Energies are from the Fermi level, and states are counted down to −12 eV, or −17 for Al 3p. A shell may have gaps between its marks, so its centre is a mean and needn't be a level. Weight in a distant band can pull a mark far out, and the centre too.", "Densities of states are of both spins, and are converged to about 5%, except beside narrow peaks and in dips. Those at the Fermi level are averaged over about 0.1 eV, so beside a steep edge they take in its tail.", "The rest of the states lies in shells that aren't named, such as most elements' outer s, or in no orbital, as between the atoms. Most metals' empty p shells aren't projected on, so their neighbours' counts and shares take in part of that weight.", "These states are calculated without spin–orbit coupling, which would split Pt 5d."], "values": {"filled_shells": {"Pt 5d": {"electrons_per_atom": 9.0, "centre_eV": -3.56, "lower_mark_eV": -6.2, "upper_mark_eV": -1.0}, "Cu 3d": {"electrons_per_atom": 9.7, "centre_eV": -2.34, "lower_mark_eV": -4.1, "upper_mark_eV": -1.0}, "Al 3p": {"electrons_per_atom": 2.1, "centre_eV": -5.12, "lower_mark_eV": -8.1, "upper_mark_eV": -1.7}}, "states_at_the_fermi_level_per_eV_per_atom": 0.95, "mean_states_per_eV_per_atom_in_ranges_from_the_fermi_level": {"−1.5 to 0 eV": 1.09, "−0.3 to 0 eV": 0.81, "0 to 0.3 eV": 0.88, "0 to 1.5 eV": 0.37}, "shares_at_the_fermi_level_percent": {"Pt 5d": 74, "Cu 3d": 6, "Al 3p": 2, "the rest": 18}, "states_at_the_fermi_level_per_eV_per_atom_of_its_element": {"Pt 5d": 0.94, "Cu 3d": 0.44, "Al 3p": 0.14}}, "structure": {"cell": {"a": 3.878, "c": 7.759}, "sites": [["Pt", "1a", 0, 0, 0], ["Pt", "1b", 0, 0, 0.5], ["Pt", "4i", 0, 0.5, 0.251], ["Cu", "1c", 0.5, 0.5, 0], ["Al", "1d", 0.5, 0.5, 0.5]], "relaxed_in": "r²SCAN", "starting_structure": "a calculated one from the Alexandria database"}, "ground_state": {"method": "r²SCAN", "program": "our DFT code", "energy_above_hull_meV_per_atom": 25, "magnetic_order": "none"}, "notes_on_the_results": {"notes": ["Within 1.5 eV of the Fermi level the density of states, per eV and atom and averaged over about 0.1 eV, is highest (1.71) at −1.25 eV. Within 1.5 eV of the Fermi level it is lowest (0.089) at +1.35 eV."]}, "run_times": {"this_property": ["Our DFT code, r²SCAN single point with density of states (8 atoms, 405 k-points, 2,601-point k-mesh for the density of states): 13 s on 16 vCPUs (AMD EPYC)."]}}